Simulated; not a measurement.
{"formula": "Zn2SnGeP4", "space_group": "I-4", "property": "surface energy and band edges", "of": {"face": "(0 0 1)", "terminations": ["2 P, with ZnGe at 1.32 Å beneath it as cut", "ZnSn, with 2 P at 1.44 Å beneath it as cut"]}, "method": {"name": "r²SCAN on a slab", "program": "dft"}, "notes": ["The cut breaks 6.5 Sn–P (2.51 Å) and 6.5 Zn–P (2.36 Å) bonds per nm², for the two new faces together.", "The slab's two sides differ, so its energy and stress are their means, and any pair of numbers is in the order of the terminations.", "The slab is bare and stoichiometric. A learned potential (PET-OMat) chose its cut.", "The values leave out spin–orbit coupling.", "The remaining notes are on the crystal's structure and ground state.", "The gap in r²SCAN is typically 20 to 30% too narrow, by our tests."], "caution": "Some of these results are doubtful; see the notes after them.", "values": {"mean_surface_energy_J_per_m2": null, "ionisation_energy_eV": null, "electron_affinity_eV": null}, "structure": {"cell": {"a": 5.548, "c": 11.036}, "sites": [["Zn", "2a", 0, 0, 0], ["Zn", "2c", 0, 0.5, 0.25], ["Sn", "2b", 0, 0, 0.5], ["Ge", "2d", 0, 0.5, 0.75], ["P", "8g", 0.2349, 0.2417, 0.8694]], "relaxed_in": "r²SCAN", "starting_structure": "a calculated one from the Open Quantum Materials Database", "slab": {"atoms": 32, "thickness_A": 22.1, "surface_cell": {"a": 5.55, "b": 5.55, "gamma": 90.0}}}, "ground_state": {"method": "r²SCAN", "program": "dft", "energy_above_hull_meV_per_atom": 7, "magnetic_order": "none"}, "notes_on_the_results": {"notes": ["As cut, the slab has an electric field inside, from a polar cut or from charge that passes between its sides, and it wasn't relaxed. Another termination of this face needn't have one. Such a field tilts a slab's levels, and makes its energy depend on its thickness. So its figures are unreliable, and none is given as a value."], "on_the_method": {"known_error": "None applies, since it gives no value."}}, "run_times": {"this_property": ["The learned potential PET-OMat, first guess at the structure, which DFT may not use (8 atoms): 9 s on 4 vCPUs (AMD EPYC).", "The learned potential PET-OMat, screening and relaxations of candidate slabs, 3 runs (at most 128 atoms): from 64 s (1 face) to 6.0 min (14 faces) on 16 vCPUs (AMD EPYC), summing to 8.6 min.", "r²SCAN single point, 34 runs: from 11 s (48 atoms, 4 k-points, cell with vacuum) to 5.9 min (80 atoms, 50 k-points, cell with vacuum) on 16 vCPUs (AMD EPYC), summing to 38 min.", "r²SCAN single point, 8 runs: from 7 s (8 atoms, 63 k-points) to 31 s (24 atoms, 9 k-points, cell with vacuum) on 4 vCPUs (AMD EPYC), summing to 2.4 min.", "r²SCAN relaxation in a fixed cell, 14 runs (cell with vacuum): from 15 s (24 atoms, 9 k-points, 7 steps) to 4.2 min (80 atoms, 21 k-points, 6 steps) on 16 vCPUs, summing to 17 min.", "r²SCAN single point with band energies, 4 runs (cell with vacuum): from 61 s (40 atoms, 9 k-points, bands at 20 k-points) to 3.5 min (64 atoms, 18 k-points, bands at 22 k-points) on 16 vCPUs, summing to 8.3 min.", "r²SCAN single point with band energies, 2 runs (8 atoms, bands at 1 k-point): 7 s (5×5×5 k-mesh) and 7 s (4×4×4 k-mesh) on 4 vCPUs (AMD EPYC).", "HSE06 single point with band energies (8 atoms, 5×5×5 k-mesh, bands at 3 k-points): 37 s on 16 vCPUs (AMD EPYC).", "HSE06 single point, 6 runs (cell with vacuum): from 2.7 min (24 atoms, 4 k-points) to 62 min (48 atoms, 8 k-points) on 16 vCPUs (AMD EPYC), summing to 2.2 h.", "Together these used 55 vCPU-hours.", "These runs were for 7 cuts of its faces together."]}}